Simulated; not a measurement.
{"formula": "InNpO4", "space_group": "Cmmm", "property": "refractive index and optical absorption", "method": {"name": "r²SCAN by independent particles, moved to HSE06's gap, without excitons, local fields, phonons or spin–orbit coupling", "program": "dft", "known_error": "We have no test on magnets, and in our tests on 54 other crystals with direct gaps over 1.2 eV, it missed the refractive index measured below the gap by 3% on average."}, "notes": ["Spin–orbit coupling, which is left out, splits a partly filled f shell, and may change the gap and this spectrum markedly.", "The onsets share the error of HSE06's gap. We have no test on such magnets, and in our tests on four magnetic dioxides of actinides HSE06 missed the measured gap by 0.3 eV on average.", "The remaining notes are on the crystal's structure and ground state.", "A partly filled 5f shell has several states in r²SCAN, and a calculation can end in one that is up to 0.1 eV per atom above the lowest, with another gap and another ranking of the magnetic orders.", "The ground state's moments on neptunium are the spins alone, without the orbital moments that spin–orbit coupling brings. The real moments on neptunium, and their order, may be quite different, or they may vanish.", "r²SCAN puts the filled 5f levels of neptunium too high and the empty ones too low, so the real gap may be much wider than r²SCAN's, as it was by 1.5 to 2 eV in our tests of three dioxides.", "r²SCAN can choose the wrong magnetic order, or give one to a crystal that really has none."], "caution": "Some of these results are doubtful; see the notes after them.", "values": {"refractive_index_at_long_wavelengths": 2.14, "electronic_permittivity": 4.57, "refractive_index_at_589_nm": 2.23, "refractive_index_at_589_nm_by_polarisation": {"along a": 2.21, "along b": 1.96, "along c": 2.5}, "birefringence_at_long_wavelengths": 0.392, "birefringence_at_589_nm": 0.536, "abbe_number": 12, "onset_of_direct_absorption_at_1_per_μm_eV": 3.17, "onset_above_band_gap_eV": 0.05, "onset_of_direct_absorption_at_10_per_μm_eV": 3.18, "direct_absorption_at_589_nm_per_μm": 0, "efficiency_of_an_ideal_solar_cell_0.5_μm_thick_by_direct_absorption_percent": 2.9}, "structure": {"cell": {"a": 6.832, "b": 6.907, "c": 3.492}, "sites": [["In", "2a", 0, 0, 0], ["Np", "2c", 0.5, 0, 0.5], ["O", "4h", 0.1994, 0, 0.5], ["O", "4i", 0, 0.3074, 0]], "relaxed_in": "r²SCAN", "starting_structure": "a calculated one from the Alexandria database"}, "ground_state": {"method": "r²SCAN", "program": "dft", "energy_above_hull_meV_per_atom": 37, "magnetic_order": "antiferromagnetic"}, "notes_on_the_results": {"notes": ["Every transition is moved up by 2.13 eV, which makes the least direct gap 3.17 eV, as in HSE06. The band gap in HSE06 is 3.12 eV, and without phonons nothing is absorbed between the two.", "The transition across r²SCAN's least direct gap is weak: its Kane energy 2|p|²/m is 0.05 eV, as a mean over polarisations (0.00 along a, 0.00 along b and 0.15 along c). No transition at that point up to 3.0 eV higher has a mean Kane energy of 1 eV. But absorption is strong just above that gap, so the transition across the least direct gap doesn't describe the edge.", "Some polarisation reaches 1 per μm at 3.17 eV, and at 4.42 eV all of them do, a spread of 1.25 eV. By axis, it is first reached at 3.19 eV along a, 3.18 eV along b and 3.17 eV along c. In between, the strongest absorption falls back to 0.49 per μm, at 4.26 eV.", "Up to 10 eV, the mean ε₂, smoothed by 0.1 eV, has peaks of 5.1 at 3.5 eV and 5.8 at 7.3 eV.", "Sunlight (AM1.5G) offers 1.3 mA/cm² above the band gap of 3.12 eV, of which a film 500 nm thick on a mirror, with no reflection at its front, absorbs 1.1 by direct transitions. With only the radiative loss of a perfect absorber with that gap, a film's efficiency would be 2.9%. That is as uncertain as the absorption near the edge.", "The shift exceeds the gap that it corrects, so the strength of the absorption near the edge is uncertain. Where that absorption is strong, the index is uncertain too, even at long wavelengths. In a magnet one shift for all transitions is crude, and those within an ion's own shell, which colour many such crystals, are missing. Its magnetic order, with its orbitals, has less symmetry than the given structure, and so adds to any difference between polarisations. Domains, or warmth, would average that part out. With Np, spin–orbit coupling could lower the edge by anything from almost nothing to about 1.2 eV, and no value from this spectrum is corrected for that. If p, d or f levels of Np form a band edge, spin–orbit coupling mixes them, which can brighten a weak or forbidden transition, though not one that parity forbids, and can shrink the spread between polarisations. r²SCAN misplaces the f levels of Np, so the transitions from or to them are unreliable.", "The order of its spins splits polarisations that the given structure makes alike, so the spread of the onsets is unsure, and the birefringence may owe something to that order.", "The remaining notes are on the crystal's structure and ground state.", "In its magnetic order, a distortion strains the crystal by up to 0.7% and shifts atoms by up to 0.07 Å, which is averaged out in the structure that is given."]}, "run_times": {"this_property": ["HSE06 single point with band energies, 2 runs (12 atoms, 50 k-points, bands at 8 k-points, spin-polarised): 4.0 to 5.6 min each on 16 vCPUs.", "PBEsol+U single point, 2 runs (12 atoms, 18 k-points, spin-polarised): 9 to 17 s each on 4 vCPUs (Intel Xeon).", "PBEsol+U search for the lowest filling of the orbitals (12 atoms, 18 k-points, spin-polarised, light settings): 80 s on 4 vCPUs (Intel Xeon).", "r²SCAN single point with independent-particle optics, 2 runs (12 atoms, 224 k-points, spin-polarised): 34 s (1 k-point for the optics, 40 empty bands) and 6.5 min (61 empty bands, k·p interpolation between the k-points) on 16 vCPUs.", "Together these used 4.6 vCPU-hours."]}}